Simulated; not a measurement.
{"formula": "Pt2Cu2Au3", "space_group": "P-1", "property": "optical response and colour of a metal", "method": {"name": "r²SCAN", "program": "dft", "known_error": "In our tests on 21 metals, its reflectance near 633 nm missed the measured one by 4 percentage points in the median, but by 19 to 28 in copper, TiN and AuAl₂, and in an earlier test by 38 in VN."}, "notes": ["The spectrum is that of independent particles, without local fields or spin–orbit coupling. The free electrons' damping isn't calculated, but taken as 0.1 eV. The transitions between bands are smeared by 0.1 eV, and their lifetimes, which would smooth peaks and dips, are left out.", "A reflectance is a flat surface's at normal incidence, and the colour is that of its mirror reflection in daylight. They and ε are means over polarisations. The film is free-standing and has that mean ε, and the sunlight is AM1.5G. The sphere is far smaller than the wavelength, and a value for a range is a mean over photon energy.", "r²SCAN puts the filled d bands of Cu and Au too high, so any transitions from them begin too low, in a true metal by some tenths of an eV.", "The lowest plasmon is taken as the first energy at which ε₁ rises through zero with an ε₂ under 2, or under 5 if that zero is sharp. The strongest peak of energy loss can lie far higher. Over 8 eV ε₁ often grazes zero, so the plasmon can be many eV wide, and another zero could have counted. Its energy hasn't been tested against measurement."], "values": {"unscreened_plasma_energy_of_free_electrons_eV": 5.65, "least_unscreened_plasma_energy_over_polarisations_eV": 5.28, "polarisation_of_plasmon_and_onset": "in the direction in which the crystal conducts best", "lowest_plasmon_eV": 23.86, "interband_onset_eV": null, "reflectance_percent": {"450 nm": 56, "550 nm": 60, "633 nm": 63, "650 nm": 64}, "permittivity_at_633_nm": {"ε1": -8.9, "ε2": 19}, "interband_ε2": {"0.5 eV": 65, "0.75 eV": 38, "1 eV": 34, "1.25 eV": 30, "1.5 eV": 26, "2 eV": 18, "3 eV": 10, "5 eV": 5.5}, "plasmonic_quality_−ε1/ε2_at_633_nm": 0.48, "colour_CIELAB": {"L*": 82, "a*": 1, "b*": 4, "C*": 4}, "sunlight_absorbed_by_an_opaque_piece_percent": 34, "daylight_through_a_10_nm_film_percent": 26, "width_of_hyperbolic_range_eV": 0.0, "absorption_of_a_small_sphere_in_water_um2_per_um3": {"400 to 700 nm": 19, "700 to 1350 nm": 4.5}, "mean_interband_ε2_from_800_to_2500_nm": 36}, "structure": {"cell": {"a": 4.781, "b": 4.825, "c": 4.858, "alpha": 98.63, "beta": 99.35, "gamma": 99.63}, "sites": [["Pt", "2i", 0.2814, 0.1459, 0.5647], ["Cu", "2i", 0.1487, 0.5827, 0.3004], ["Au", "1a", 0, 0, 0], ["Au", "2i", 0.4137, 0.7011, 0.8512]], "relaxed_in": "r²SCAN", "starting_structure": "a calculated one from the Alexandria database"}, "ground_state": {"method": "r²SCAN", "program": "dft", "energy_above_hull_meV_per_atom": 79, "magnetic_order": "none"}, "notes_on_the_results": {"notes": ["The free electrons' plasma energy is 5.65 eV (5.9 at 31° from c, 5.8 at 39° from b and 5.3 at 6° from a). The plasmon is given for light polarised in the direction in which the crystal conducts best. That polarisation's ε₁ first rises through zero at 5.43 eV, but with an ε₂ of 5.0 that is too damped to count as a plasmon. The lowest zero that is sharp, or has little loss, is the plasmon at 23.86 eV.", "For light polarised in the direction in which the crystal conducts best, the ε₂ of the transitions between bands is already over 1 at 0.3 eV, the lowest energy that is looked at, so no onset is given. A clear window, in which it stays under 1 just above the plasmon, is looked for only where the plasmon lies under 5 eV.", "The absorption of a small sphere of it in water has no strong, clear peak between 0.5 and 5 eV, but rises to 75 μm² per μm³ by 5 eV. The sphere's plasmon needs ε₁ near −3.5 and a small ε₂.", "From 5.32 eV to 5.69 eV, ε₁ is negative for one polarisation and positive for another. But to count as hyperbolic it has to be larger in size than ε₂ in both, and no such range is 0.05 eV wide. Within that stretch it comes nearest at 5.50 eV, where ε is −0.21 + 5.1i at 23° from a and 0.22 + 5.2i at 36° from b."]}, "run_times": {"this_property": ["r²SCAN single point with independent-particle optics (7 atoms, 672 k-points, 336-point k-mesh for the optics, 111 bands, k·p interpolation between the k-points): 81 s on 16 vCPUs (AMD EPYC)."]}}